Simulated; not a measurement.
{"formula": "Hf2Pd2AlSb", "space_group": "I-42d", "property": "spin–orbit splittings at the band edges", "method": {"name": "r²SCAN with spin–orbit coupling", "program": "dft", "known_error": "In our tests on 11 semiconductors with no atom heavier than tellurium, r²SCAN's split-off energies were typically 5% under the measured ones (in Carrier and Wei, arXiv:cond-mat/0403409), while its gaps are usually too narrow, and its spin splittings have had only one test against measurement (Sakano et al., arXiv:1205.3005)."}, "notes": ["The bands, and so the gap, were made self-consistent with spin–orbit coupling, with no atom moved.", "Coordinates of k are in the reciprocal axes of the conventional cell.", "The remaining notes are on the crystal's structure and ground state.", "In an intermetallic compound, boride, carbide or silicide of a transition metal, the gap in r²SCAN can be too wide as well as too narrow."], "structure": {"cell": {"a": 6.245, "c": 12.492}, "sites": [["Hf", "8c", 0, 0, 0.2449], ["Pd", "8d", 0.2425, 0.25, 0.125], ["Al", "4a", 0, 0, 0], ["Sb", "4b", 0, 0, 0.5]], "relaxed_in": "r²SCAN", "starting_structure": "a calculated one from the Open Quantum Materials Database"}, "values": {"r²SCAN_gap_without_the_coupling_eV": 0.58, "r²SCAN_gap_with_the_coupling_eV": 0.55, "valence_top_at": "near k = (0.14, 0.14, 0)", "conduction_bottom_at": "Γ", "valence_spin_splitting_meV": 55, "conduction_spin_splitting_meV": 0, "conduction_spin_splitting_coefficient_α_eV_Å": "under 0.05"}, "ground_state": {"method": "r²SCAN", "program": "dft", "energy_above_hull_meV_per_atom": 0, "magnetic_order": "none"}, "notes_on_the_results": {"notes": ["Without the coupling, neither edge is a threefold level that lies clear of the other bands, so no split-off energy is given.", "Spins at the valence edge: the band's two branches lie 55 meV apart. The edge lies 0.193 Å⁻¹ from Γ, where time reversal makes them meet, and 28 meV higher than the band there. At Γ the level is fourfold, or nearly, so no one linear coefficient describes it.", "Spins at the conduction edge: the band's two branches lie within 1 meV of each other. Near Γ they have no splitting that is linear in k, or one with a coefficient under 0.05 eV Å. The fit gives about 0.020, which is too small to be resolved here."]}, "run_times": {"this_property": ["r²SCAN+SOC single point with band energies (12 atoms, 75 k-points, with a search for the band edges over many further k-points): 58 s on 16 vCPUs (AMD EPYC)."]}}